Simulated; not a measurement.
{"material": "amorphous Zr₀.₆Ca₀.₄O₁.₆ on InGaP₂", "family": "amorphous insulators on silicon, germanium and other cubic channels", "design": {"channel": "InGaP2", "host": "Zr", "guest": "Ca", "share": 0.4, "nitrogen": 0}, "what": "one periodic stack of amorphous Zr₀.₆Ca₀.₄O₁.₆ and InGaP₂(001), with two interfaces", "formula": "Ca20Ga24In24Zr30O92P40", "method": "A stack is periodic, with two abrupt interfaces on InGaP₂(001), and has no native oxide, interlayer, hydrogen or fixed charge. Both of the channel's faces end in Ga and In. The insulator has just enough extra anions to take the electrons of the faces' cut bonds. The channel is an unstrained, ordered cell of eight atoms, and not a random alloy. The insulator was melted and quenched between the faces by the learned potential PET-MAD, with every mass set to 25 u, under restraints that keep the channel whole, its back bonds free of anions, the anions apart and the film unpolarised. Then r²SCAN relaxed it for up to about eight steps at one k-point, with the channel's inner planes held, and lined up the two sides by the potentials at their atoms. The insulator's edges are medians over 6 cells of the glass alone, which PET-MAD quenched and r²SCAN relaxed. They are from PBE0 with 1/ε∞ of exact exchange, in one snapshot of PET-MAD's zero-point and 300 K vibrations. The channel's edges are HSE06's at r²SCAN's lattice, with the valence edge raised as spin–orbit coupling raises r²SCAN's. The code is our DFT code, but for the channel's lattice and spin–orbit shift and the glass's ε∞, which are VASP's.", "check_against_measurements": {"summary": "This method failed its check, against internal photoemission from one group on 12 channels and photoemission from seven groups on silicon. Between channels, a change in the insulator's conduction edge over the channel's valence edge was 0.68 eV off (root mean square), where 0.5 was allowed and predicting no change gives 0.70. A change of insulator was 0.69 eV off for electrons, against 0.64, and 0.87 for holes, against 0.92. Without silica, both were about twice as far off as predicting no change. Against internal photoemission, the conduction edges of insulators other than silica lay 0.5 eV too low on silicon, on average, and 0.5 eV too high on germanium. Barriers for holes were 0.7 eV too high on average, and Al₂O₃'s and HfO₂'s on silicon 0.9 to 2.3 eV too high. Nine of the alloy channels weren't compared, SiGe among them. The channel's gap, which the barrier for electrons subtracts, is unchecked, as are the density, the permittivity and the bonds.", "properties": {}}, "caveats": ["The potential feels no long-range field, and it sets where the ions near the interface end up, and so the interface's dipole. Melting eight pairs again in r²SCAN moved their mean barriers by up to 0.7 eV, and the standard errors leave that out.", "A stack has a gap if r²SCAN gives it over 0.3 eV at its one k-point. The others are averaged in, and the mean is unsound if they are the majority.", "By our own rule, a cell is partly crystallised if its cations' strongest Bragg peak is over half a perfect crystal's. Glassy ones have 0.15 to 0.4 of it, and some lie between.", "The hybrid's gaps of these glasses can miss those of real films by about 2 eV either way. Silica's is 9.9 eV against a measured 8.9 (Afanas'ev and Stesmans, 2000)."], "this_stack": {"electron_barrier_ev": 2.027, "hole_barrier_ev": 2.027, "r2scan_gap_at_one_k_point_ev": 2.015}, "mean_of_all_stacks": {"electron_barrier_ev": 1.69, "hole_barrier_ev": 2.365, "percent_with_a_gap": 100.0}, "partly_crystallised": false, "strongest_bragg_peak_of_the_cations": 0.213, "mean_atom_of_the_channel_faces": {"bonds_to_insulator_anions": 2.062, "bonds_to_insulator_cations": 0.062, "bonds_along_the_face": 0.0, "share_with_under_four_bonds": 0.062}, "largest_force_left_ev_angstrom": 0.049, "quench_ps": 13.8, "structure_from_learned_potential": {"lattice_angstrom": [[11.355, 0.0, 0.0], [0.0, 11.355, 0.0], [0.0, 0.0, 32.433]], "sites_fractional": [["Ga", 0.9951, 0.0031, 0.4325], ["In", 0.2915, 0.2766, 0.44], ["Ga", 0.0269, 0.4826, 0.4359], ["In", 0.2867, 0.8065, 0.4452], ["Ga", 0.5261, 0.9985, 0.4328], ["In", 0.7428, 0.2338, 0.4476], ["Ga", 0.5103, 0.5051, 0.4329], ["In", 0.7676, 0.7551, 0.4438], ["P", 0.134, 0.3637, 0.3918], ["P", 0.3999, 0.1292, 0.3957], ["P", 0.1241, 0.8796, 0.3956], ["P", 0.3858, 0.6431, 0.3979], ["P", 0.6272, 0.3703, 0.3957], ["P", 0.8849, 0.1393, 0.3938], ["P", 0.6309, 0.8641, 0.3926], ["P", 0.9005, 0.6233, 0.3993], ["Ga", 0.0032, 0.2531, 0.3493], ["In", 0.2558, 0.0077, 0.351], ["Ga", 0.0057, 0.7515, 0.3518], ["In", 0.2579, 0.5105, 0.3515], ["Ga", 0.5073, 0.2555, 0.3502], ["In", 0.7554, 0.0045, 0.3506], ["Ga", 0.5022, 0.752, 0.3504], ["In", 0.7577, 0.504, 0.3525], ["P", 0.1144, 0.125, 0.3063], ["P", 0.3856, 0.375, 0.3063], ["P", 0.1144, 0.625, 0.3063], ["P", 0.3856, 0.875, 0.3063], ["P", 0.6144, 0.125, 0.3063], ["P", 0.8856, 0.375, 0.3063], ["P", 0.6144, 0.625, 0.3063], ["P", 0.8856, 0.875, 0.3063], ["Ga", 0.0, 0.0, 0.2626], ["In", 0.25, 0.25, 0.2626], ["Ga", 0.0, 0.5, 0.2626], ["In", 0.25, 0.75, 0.2626], ["Ga", 0.5, 0.0, 0.2626], ["In", 0.75, 0.25, 0.2626], ["Ga", 0.5, 0.5, 0.2626], ["In", 0.75, 0.75, 0.2626], ["P", 0.1144, 0.375, 0.2188], ["P", 0.3856, 0.125, 0.2188], ["P", 0.1144, 0.875, 0.2188], ["P", 0.3856, 0.625, 0.2188], ["P", 0.6144, 0.375, 0.2188], ["P", 0.8856, 0.125, 0.2188], ["P", 0.6144, 0.875, 0.2188], ["P", 0.8856, 0.625, 0.2188], ["Ga", 0.0, 0.25, 0.1751], ["In", 0.25, 0.0, 0.1751], ["Ga", 0.0, 0.75, 0.1751], ["In", 0.25, 0.5, 0.1751], ["Ga", 0.5, 0.25, 0.1751], ["In", 0.75, 0.0, 0.1751], ["Ga", 0.5, 0.75, 0.1751], ["In", 0.75, 0.5, 0.1751], ["P", 0.1144, 0.125, 0.1313], ["P", 0.3856, 0.375, 0.1313], ["P", 0.1144, 0.625, 0.1313], ["P", 0.3856, 0.875, 0.1313], ["P", 0.6144, 0.125, 0.1313], ["P", 0.8856, 0.375, 0.1313], ["P", 0.6144, 0.625, 0.1313], ["P", 0.8856, 0.875, 0.1313], ["Ga", 0.9939, 0.0044, 0.0872], ["In", 0.2464, 0.2492, 0.0869], ["Ga", 0.9982, 0.501, 0.0886], ["In", 0.2513, 0.7518, 0.088], ["Ga", 0.4983, 0.9978, 0.087], ["In", 0.7517, 0.2493, 0.0867], ["Ga", 0.5015, 0.5039, 0.0888], ["In", 0.746, 0.7553, 0.0849], ["P", 0.0979, 0.371, 0.0448], ["P", 0.3781, 0.1156, 0.0441], ["P", 0.1196, 0.8851, 0.0445], ["P", 0.3944, 0.634, 0.0454], ["P", 0.6211, 0.3853, 0.0459], ["P", 0.8733, 0.1191, 0.0385], ["P", 0.6102, 0.8824, 0.039], ["P", 0.8867, 0.6214, 0.0412], ["Ga", 0.9974, 0.2366, 0.997], ["In", 0.2305, 0.0194, 0.9944], ["Ga", 0.9932, 0.767, 0.0079], ["In", 0.2592, 0.4883, 0.0153], ["Ga", 0.4882, 0.2637, 0.0113], ["In", 0.7088, 0.032, 0.9909], ["Ga", 0.5207, 0.7358, 0.9951], ["In", 0.7446, 0.5047, 0.9951], ["Ca", 0.2814, 0.7189, 0.9256], ["O", 0.6768, 0.0554, 0.552], ["O", 0.2898, 0.3614, 0.5847], ["O", 0.5852, 0.4625, 0.8489], ["O", 0.5347, 0.7902, 0.555], ["Zr", 0.0513, 0.0984, 0.822], ["O", 0.467, 0.2016, 0.542], ["O", 0.925, 0.046, 0.6435], ["O", 0.0809, 0.2879, 0.64], ["O", 0.4633, 0.5433, 0.5416], ["O", 0.0225, 0.5658, 0.712], ["Ca", 0.2466, 0.8343, 0.7922], ["Ca", 0.1484, 0.737, 0.6228], ["O", 0.5148, 0.386, 0.9278], ["O", 0.4126, 0.1842, 0.6978], ["O", 0.548, 0.623, 0.6329], ["O", 0.4538, 0.9781, 0.7498], ["O", 0.2442, 0.539, 0.955], ["Zr", 0.7554, 0.5158, 0.7559], ["O", 0.9339, 0.3769, 0.4678], ["Zr", 0.6328, 0.3053, 0.8271], ["O", 0.4729, 0.2037, 0.8508], ["O", 0.381, 0.5596, 0.8874], ["O", 0.3632, 0.4262, 0.8071], ["O", 0.639, 0.6402, 0.9777], ["O", 0.6126, 0.6032, 0.4647], ["O", 0.7446, 0.7839, 0.609], ["Zr", 0.333, 0.0388, 0.8946], ["O", 0.5947, 0.8391, 0.6812], ["O", 0.7179, 0.5475, 0.6998], ["Ca", 0.7246, 0.5072, 0.6285], ["Zr", 0.7926, 0.991, 0.5082], ["O", 0.904, 0.2284, 0.6996], ["O", 0.9078, 0.4446, 0.6443], ["Zr", 0.293, 0.2005, 0.5589], ["O", 0.1594, 0.0178, 0.7734], ["O", 0.1446, 0.6671, 0.8734], ["O", 0.8659, 0.7701, 0.8691], ["O", 0.3385, 0.9627, 0.6818], ["O", 0.3484, 0.2155, 0.922], ["O", 0.2549, 0.9395, 0.9373], ["Ca", 0.543, 0.6472, 0.7046], ["O", 0.1716, 0.3829, 0.7115], ["O", 0.2069, 0.5596, 0.6477], ["O", 0.5012, 0.0363, 0.9139], ["Zr", 0.6397, 0.2287, 0.5467], ["Ca", 0.9928, 0.0409, 0.7236], ["O", 0.7026, 0.3458, 0.5026], ["Ca", 0.7796, 0.2119, 0.7515], ["O", 0.6334, 0.3894, 0.7668], ["O", 0.3562, 0.7802, 0.617], ["O", 0.092, 0.1543, 0.5613], ["Zr", 0.992, 0.3797, 0.6927], ["O", 0.4223, 0.9151, 0.4668], ["Ca", 0.3694, 0.5673, 0.603], ["O", 0.7601, 0.9572, 0.9343], ["O", 0.1254, 0.2666, 0.8], ["Zr", 0.5043, 0.0409, 0.8067], ["O", 0.9091, 0.912, 0.5451], ["O", 0.1169, 0.1477, 0.9753], ["Zr", 0.9083, 0.8962, 0.9088], ["O", 0.7672, 0.4652, 0.9338], ["Ca", 0.0765, 0.4499, 0.6001], ["O", 0.393, 0.5151, 0.7117], ["Zr", 0.5263, 0.0071, 0.6886], ["Zr", 0.99, 0.6561, 0.8425], ["O", 0.618, 0.6416, 0.7737], ["Zr", 0.3231, 0.9591, 0.6178], ["O", 0.9293, 0.8459, 0.7146], ["O", 0.9808, 0.2498, 0.8604], ["O", 0.869, 0.9197, 0.4553], ["O", 0.637, 0.0755, 0.4683], ["O", 0.6864, 0.3055, 0.5972], ["Ca", 0.1134, 0.2292, 0.9113], ["O", 0.5975, 0.1789, 0.9768], ["Zr", 0.2194, 0.554, 0.7084], ["Ca", 0.7928, 0.1943, 0.6444], ["O", 0.8029, 0.345, 0.8253], ["O", 0.6173, 0.1665, 0.7872], ["O", 0.9136, 0.6232, 0.507], ["Zr", 0.5093, 0.597, 0.8204], ["Zr", 0.8417, 0.7483, 0.5581], ["O", 0.9198, 0.1055, 0.7841], ["Zr", 0.54, 0.2106, 0.9164], ["O", 0.9433, 0.293, 0.9465], ["O", 0.9862, 0.8116, 0.9555], ["Zr", 0.9846, 0.3779, 0.8124], ["O", 0.226, 0.3818, 0.8761], ["Ca", 0.117, 0.958, 0.537], ["O", 0.2002, 0.5863, 0.5597], ["Ca", 0.5864, 0.8704, 0.8965], ["Zr", 0.0073, 0.716, 0.7443], ["Zr", 0.2886, 0.0781, 0.7279], ["O", 0.0654, 0.0767, 0.478], ["O", 0.7353, 0.5769, 0.5552], ["O", 0.5942, 0.7014, 0.8581], ["O", 0.1502, 0.1086, 0.6901], ["Zr", 0.588, 0.6437, 0.5248], ["O", 0.2742, 0.1406, 0.6184], ["Zr", 0.3425, 0.4111, 0.9262], ["Ca", 0.5938, 0.5665, 0.9126], ["O", 0.9361, 0.4882, 0.8645], ["Ca", 0.4925, 0.9774, 0.5294], ["O", 0.8694, 0.6415, 0.7861], ["O", 0.1337, 0.537, 0.4754], ["O", 0.1429, 0.9358, 0.6126], ["O", 0.9002, 0.3976, 0.7551], ["Ca", 0.7973, 0.8994, 0.6656], ["O", 0.0013, 0.0037, 0.8748], ["O", 0.5073, 0.9774, 0.6235], ["O", 0.8529, 0.1608, 0.5043], ["O", 0.6957, 0.2491, 0.8876], ["O", 0.2114, 0.1313, 0.8598], ["O", 0.3565, 0.179, 0.7779], ["Ca", 0.4481, 0.3408, 0.7427], ["O", 0.0541, 0.7775, 0.8019], ["O", 0.6864, 0.0781, 0.6898], ["O", 0.0029, 0.7011, 0.5767], ["Zr", 0.2488, 0.5457, 0.8424], ["O", 0.6257, 0.9405, 0.8297], ["O", 0.3126, 0.0114, 0.5544], ["O", 0.3675, 0.3562, 0.9906], ["Ca", 0.2778, 0.3018, 0.6572], ["Ca", 0.3004, 0.4594, 0.5159], ["O", 0.1864, 0.7227, 0.7325], ["O", 0.464, 0.7693, 0.9443], ["O", 0.9592, 0.3744, 0.5483], ["Zr", 0.0945, 0.6558, 0.5189], ["Zr", 0.0818, 0.1109, 0.6302], ["O", 0.4016, 0.411, 0.4597], ["Zr", 0.8478, 0.3516, 0.8963], ["O", 0.7286, 0.7981, 0.5072], ["O", 0.3458, 0.668, 0.8113], ["Zr", 0.8425, 0.4583, 0.5162], ["Zr", 0.294, 0.2671, 0.8258], ["O", 0.3723, 0.9499, 0.8429], ["O", 0.1777, 0.7977, 0.4986], ["Zr", 0.0255, 0.2279, 0.5088], ["Ca", 0.7292, 0.7822, 0.8121], ["O", 0.2124, 0.2712, 0.5015], ["Zr", 0.5552, 0.7924, 0.6174], ["O", 0.0939, 0.5251, 0.8077]]}, "structure_after_r2scan": {"lattice_angstrom": [[11.355, 0.0, 0.0], [0.0, 11.355, 0.0], [0.0, 0.0, 32.433]], "sites_fractional": [["Ga", 0.989, 0.9959, 0.4337], ["In", 0.283, 0.2704, 0.4401], ["Ga", 0.0144, 0.4877, 0.4328], ["In", 0.273, 0.7976, 0.4437], ["Ga", 0.5129, 0.9826, 0.4339], ["In", 0.7667, 0.2676, 0.4443], ["Ga", 0.5013, 0.5011, 0.4335], ["In", 0.7596, 0.7529, 0.4442], ["P", 0.1254, 0.3599, 0.3922], ["P", 0.3973, 0.1255, 0.3965], ["P", 0.1173, 0.8768, 0.3943], ["P", 0.3802, 0.6392, 0.3972], ["P", 0.6208, 0.3709, 0.3949], ["P", 0.8843, 0.1366, 0.3933], ["P", 0.6244, 0.859, 0.392], ["P", 0.8951, 0.63, 0.3972], ["Ga", 0.0007, 0.2492, 0.3486], ["In", 0.2533, 0.0054, 0.3515], ["Ga", 0.0029, 0.7519, 0.3504], ["In", 0.2532, 0.5053, 0.352], ["Ga", 0.5041, 0.2516, 0.3503], ["In", 0.7517, 0.0015, 0.3515], ["Ga", 0.4982, 0.7479, 0.35], ["In", 0.7549, 0.504, 0.3524], ["P", 0.1144, 0.125, 0.3063], ["P", 0.3856, 0.375, 0.3063], ["P", 0.1144, 0.625, 0.3063], ["P", 0.3856, 0.875, 0.3063], ["P", 0.6144, 0.125, 0.3063], ["P", 0.8856, 0.375, 0.3063], ["P", 0.6144, 0.625, 0.3063], ["P", 0.8856, 0.875, 0.3063], ["Ga", 0.0, 0.0, 0.2626], ["In", 0.25, 0.25, 0.2626], ["Ga", 0.0, 0.5, 0.2626], ["In", 0.25, 0.75, 0.2626], ["Ga", 0.5, 0.0, 0.2626], ["In", 0.75, 0.25, 0.2626], ["Ga", 0.5, 0.5, 0.2626], ["In", 0.75, 0.75, 0.2626], ["P", 0.1144, 0.375, 0.2188], ["P", 0.3856, 0.125, 0.2188], ["P", 0.1144, 0.875, 0.2188], ["P", 0.3856, 0.625, 0.2188], ["P", 0.6144, 0.375, 0.2188], ["P", 0.8856, 0.125, 0.2188], ["P", 0.6144, 0.875, 0.2188], ["P", 0.8856, 0.625, 0.2188], ["Ga", 0.0, 0.25, 0.1751], ["In", 0.25, 0.0, 0.1751], ["Ga", 0.0, 0.75, 0.1751], ["In", 0.25, 0.5, 0.1751], ["Ga", 0.5, 0.25, 0.1751], ["In", 0.75, 0.0, 0.1751], ["Ga", 0.5, 0.75, 0.1751], ["In", 0.75, 0.5, 0.1751], ["P", 0.1144, 0.125, 0.1313], ["P", 0.3856, 0.375, 0.1313], ["P", 0.1144, 0.625, 0.1313], ["P", 0.3856, 0.875, 0.1313], ["P", 0.6144, 0.125, 0.1313], ["P", 0.8856, 0.375, 0.1313], ["P", 0.6144, 0.625, 0.1313], ["P", 0.8856, 0.875, 0.1313], ["Ga", 0.9939, 0.0036, 0.087], ["In", 0.2469, 0.2478, 0.0865], ["Ga", 0.9991, 0.4996, 0.0883], ["In", 0.2522, 0.7501, 0.088], ["Ga", 0.4987, 0.9962, 0.0867], ["In", 0.7519, 0.2481, 0.0864], ["Ga", 0.5026, 0.502, 0.0885], ["In", 0.7466, 0.754, 0.0846], ["P", 0.096, 0.3671, 0.0441], ["P", 0.3776, 0.1124, 0.0436], ["P", 0.118, 0.8819, 0.0445], ["P", 0.3934, 0.6298, 0.0449], ["P", 0.6204, 0.3827, 0.0449], ["P", 0.8716, 0.1152, 0.038], ["P", 0.6074, 0.8769, 0.0385], ["P", 0.8855, 0.6181, 0.0407], ["Ga", 0.9964, 0.2316, 0.996], ["In", 0.2284, 0.0144, 0.994], ["Ga", 0.9911, 0.7643, 0.0074], ["In", 0.2591, 0.4822, 0.0144], ["Ga", 0.4885, 0.2591, 0.0101], ["In", 0.7059, 0.0258, 0.9905], ["Ga", 0.5178, 0.7284, 0.9939], ["In", 0.7449, 0.502, 0.9935], ["Ca", 0.2756, 0.7083, 0.9243], ["O", 0.6788, 0.0824, 0.5544], ["O", 0.2738, 0.3479, 0.5847], ["O", 0.5766, 0.4423, 0.847], ["O", 0.5253, 0.7818, 0.555], ["Zr", 0.0428, 0.0917, 0.8213], ["O", 0.445, 0.191, 0.5405], ["O", 0.9127, 0.0359, 0.6539], ["O", 0.0533, 0.2743, 0.6405], ["O", 0.4513, 0.5339, 0.5412], ["O", 0.0041, 0.5599, 0.7094], ["Ca", 0.2343, 0.8203, 0.7945], ["Ca", 0.1334, 0.7172, 0.6211], ["O", 0.5127, 0.3744, 0.9273], ["O", 0.3847, 0.1874, 0.6997], ["O", 0.5404, 0.6083, 0.6326], ["O", 0.4466, 0.9665, 0.7506], ["O", 0.2421, 0.529, 0.9537], ["Zr", 0.7482, 0.4953, 0.7572], ["O", 0.8921, 0.4044, 0.4593], ["Zr", 0.6347, 0.2879, 0.8253], ["O", 0.4741, 0.1883, 0.8496], ["O", 0.3778, 0.5469, 0.8852], ["O", 0.3537, 0.4124, 0.807], ["O", 0.6366, 0.6351, 0.9753], ["O", 0.6031, 0.5983, 0.4649], ["O", 0.7338, 0.7827, 0.6083], ["Zr", 0.3288, 0.027, 0.8949], ["O", 0.5843, 0.8149, 0.6829], ["O", 0.7168, 0.5383, 0.7013], ["Ca", 0.7218, 0.4871, 0.6311], ["Zr", 0.7718, 0.0006, 0.5043], ["O", 0.8177, 0.2876, 0.6811], ["O", 0.921, 0.4804, 0.6342], ["Zr", 0.2773, 0.1835, 0.561], ["O", 0.1523, 0.0042, 0.7747], ["O", 0.1386, 0.6542, 0.8731], ["O", 0.8561, 0.7561, 0.8704], ["O", 0.3297, 0.9537, 0.6833], ["O", 0.3454, 0.207, 0.9189], ["O", 0.2482, 0.9302, 0.9372], ["Ca", 0.535, 0.624, 0.7051], ["O", 0.1423, 0.3752, 0.71], ["O", 0.1987, 0.5449, 0.6475], ["O", 0.4975, 0.0261, 0.9142], ["Zr", 0.6131, 0.2413, 0.5468], ["Ca", 0.9962, 0.0034, 0.7276], ["O", 0.6944, 0.3456, 0.5034], ["Ca", 0.7649, 0.1981, 0.7411], ["O", 0.6277, 0.3652, 0.7641], ["O", 0.3447, 0.7666, 0.6169], ["O", 0.0774, 0.1356, 0.5635], ["Zr", 0.9626, 0.3889, 0.685], ["O", 0.4047, 0.9038, 0.4663], ["Ca", 0.3605, 0.5533, 0.6043], ["O", 0.754, 0.9477, 0.9341], ["O", 0.1256, 0.2574, 0.8003], ["Zr", 0.5019, 0.0287, 0.8075], ["O", 0.8803, 0.925, 0.546], ["O", 0.1169, 0.1438, 0.9746], ["Zr", 0.9008, 0.8865, 0.9083], ["O", 0.7659, 0.4573, 0.9324], ["Ca", 0.0768, 0.4275, 0.5961], ["O", 0.3769, 0.4987, 0.7109], ["Zr", 0.5166, 0.9757, 0.6907], ["Zr", 0.9803, 0.6437, 0.8443], ["O", 0.6065, 0.6192, 0.7746], ["Zr", 0.31, 0.9445, 0.6196], ["O", 0.911, 0.826, 0.7192], ["O", 0.9735, 0.2375, 0.8584], ["O", 0.8587, 0.9177, 0.4549], ["O", 0.6132, 0.0374, 0.475], ["O", 0.6601, 0.3104, 0.5982], ["Ca", 0.1078, 0.2199, 0.9103], ["O", 0.5953, 0.1723, 0.9757], ["Zr", 0.2031, 0.5397, 0.7086], ["Ca", 0.7536, 0.1605, 0.6362], ["O", 0.7991, 0.3484, 0.824], ["O", 0.6239, 0.1446, 0.7873], ["O", 0.9039, 0.6243, 0.5077], ["Zr", 0.4968, 0.5805, 0.8224], ["Zr", 0.8312, 0.7567, 0.5562], ["O", 0.9207, 0.1103, 0.7784], ["Zr", 0.539, 0.2002, 0.9152], ["O", 0.9404, 0.2835, 0.9451], ["O", 0.9839, 0.8063, 0.9548], ["Zr", 0.9805, 0.3662, 0.8088], ["O", 0.2194, 0.3712, 0.8761], ["Ca", 0.0952, 0.9334, 0.5416], ["O", 0.184, 0.576, 0.56], ["Ca", 0.5806, 0.8574, 0.8972], ["Zr", 0.9943, 0.6972, 0.7471], ["Zr", 0.2826, 0.071, 0.7297], ["O", 0.0642, 0.0566, 0.4799], ["O", 0.7254, 0.5711, 0.5549], ["O", 0.5863, 0.6858, 0.8586], ["O", 0.1365, 0.0984, 0.6929], ["Zr", 0.5784, 0.6346, 0.5253], ["O", 0.2586, 0.1282, 0.6204], ["Zr", 0.34, 0.4011, 0.9252], ["Ca", 0.593, 0.5515, 0.9117], ["O", 0.9403, 0.4741, 0.8643], ["Ca", 0.4795, 0.9693, 0.529], ["O", 0.86, 0.6206, 0.7887], ["O", 0.1205, 0.5279, 0.4738], ["O", 0.13, 0.9218, 0.6172], ["O", 0.8955, 0.3808, 0.7522], ["Ca", 0.7875, 0.8785, 0.6693], ["O", 0.9882, 0.9909, 0.8714], ["O", 0.497, 0.9593, 0.6249], ["O", 0.8521, 0.1598, 0.4937], ["O", 0.6951, 0.2363, 0.8858], ["O", 0.2031, 0.1164, 0.8598], ["O", 0.3543, 0.1641, 0.7803], ["Ca", 0.4358, 0.3324, 0.744], ["O", 0.041, 0.7665, 0.8038], ["O", 0.6724, 0.0549, 0.6898], ["O", 0.006, 0.7391, 0.5683], ["Zr", 0.2374, 0.5316, 0.8413], ["O", 0.6195, 0.9226, 0.8296], ["O", 0.2994, 0.9959, 0.5569], ["O", 0.3655, 0.3486, 0.9893], ["Ca", 0.2567, 0.2922, 0.6597], ["Ca", 0.2886, 0.4471, 0.5166], ["O", 0.1717, 0.7071, 0.7342], ["O", 0.4562, 0.7619, 0.944], ["O", 0.9603, 0.3648, 0.541], ["Zr", 0.085, 0.6497, 0.5176], ["Zr", 0.0671, 0.0962, 0.6351], ["O", 0.3916, 0.4062, 0.4595], ["Zr", 0.846, 0.3425, 0.8948], ["O", 0.7176, 0.7928, 0.5065], ["O", 0.3347, 0.6528, 0.8104], ["Zr", 0.8332, 0.4594, 0.5167], ["Zr", 0.2912, 0.2531, 0.8279], ["O", 0.368, 0.9369, 0.8439], ["O", 0.1671, 0.7894, 0.4965], ["Zr", 0.0243, 0.2056, 0.5112], ["Ca", 0.7182, 0.7619, 0.8128], ["O", 0.2014, 0.258, 0.5017], ["Zr", 0.5457, 0.7774, 0.6172], ["O", 0.0867, 0.5168, 0.8047]]}, "definitions": "The barrier for holes is the channel's valence edge less the insulator's, and that for electrons is the insulator's conduction edge less the channel's. By our own rule, the glass's valence edge passes over one filled level for every 20 anions, which in oxides usually puts it 0.2 to 0.7 eV under the highest, and with nitrogen can put it further. Its conduction edge passes over up to as many empty levels that are spread over fewer than ten atoms.", "run_times": ["r²SCAN and HSE06 on the channel's crystal in our DFT code (8 atoms): 85 s on 16 vCPUs (Intel Xeon).", "melt, quench and vibrations of the glass with PET-MAD, 6 runs (104 atoms): 931 to 984 s each on 4 vCPUs (Intel Xeon).", "r²SCAN relaxation of the glass in our DFT code, 6 runs (104 atoms): 106 to 472 s each on 16 vCPUs (AMD EPYC, Intel Xeon).", "levels of the glass in our DFT code, once with HSE06 and twice with dielectric-dependent PBE0, 6 runs (104 atoms): 231 to 384 s each on 16 vCPUs (AMD EPYC).", "melt and quench of the insulator on the channel with PET-MAD, 10 runs (230 atoms): 669 to 1,223 s each on 16 vCPUs (AMD EPYC, Intel Xeon).", "r²SCAN relaxation of the stack in our DFT code, 10 runs (230 atoms): 146 to 464 s each on 16 vCPUs (AMD EPYC, Intel Xeon)."]}